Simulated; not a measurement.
{"formula": "Cs2Ce2USe6", "space_group": "C2/m", "property": "effective masses", "method": {"name": "r²SCAN+rVV10 without spin–orbit coupling or phonons, as the bare bands' conductivity masses, averaged over each edge's carriers at 300 K", "program": "The DFT code and BoltzTraP2 26.3.1"}, "notes": ["A carrier's mass is the harmonic mean over directions.", "The distance to the next band is the least at one k-point, among the states within 0.1 eV of the edge.", "The masses are averaged over magnetic domains.", "The moments are held in their order, which a real crystal may have lost at 300 K. Another order, even of nearly the same energy, can halve or double a heavy mass.", "Values are capped at 50 mₑ. A heavier mass is only rough, and the interpolation's noise can make it far too light.", "In reality an actinide's 5f bands are much changed by spin–orbit coupling and by correlation, which are left out, so the figures for any edge that is made of them are only a rough guide.", "The remaining notes are on the crystal's structure and ground state.", "r²SCAN leaves the 4f electron of trivalent Ce at the Fermi level, which can make an insulator a metal. A partly filled 4f shell has several states in r²SCAN, and a calculation can end in one that is up to 0.1 eV per atom above the lowest.", "A partly filled 5f shell has several states in r²SCAN, and a calculation can end in one that is up to 0.1 eV per atom above the lowest, with another gap and another ranking of the magnetic orders.", "The ground state's moments on uranium are the spins alone, without the orbital moments that spin–orbit coupling brings. The real moments on uranium, and their order, may be quite different, or they may vanish.", "r²SCAN puts the filled 5f levels of uranium too high and the empty ones too low, so the real gap may be much wider than r²SCAN's.", "r²SCAN+rVV10 can choose the wrong magnetic order, or give one to a crystal that really has none."], "caution": "Some of these results are doubtful; see the notes after them.", "structure": {"cell": {"a": 7.481, "b": 12.929, "c": 8.8, "beta": 106.9}, "sites": [["Cs", "4g", 0, 0.1703, 0], ["Ce", "4h", 0, 0.3336, 0.5], ["U", "2c", 0, 0, 0.5], ["Se", "4i", 0.2554, 0, 0.3146], ["Se", "8j", 0.2234, 0.1608, 0.6857]], "relaxed_in": "r²SCAN+rVV10", "starting_structure": "a calculated one from the Alexandria database"}, "values": {"electron_mass_mₑ": "over 50", "electron_masses_by_direction_mₑ": {"along b": "over 50", "at 2° from a": "over 50", "at 2° from the normal to the ab plane": "over 50"}, "electron_density_of_states_mass_mₑ": 13, "effective_density_of_conduction_states_at_300_K_per_cm3": 1.2e+21, "distance_to_the_next_conduction_band_of_its_spin_eV": 0.11, "hole_mass_mₑ": "over 50", "hole_masses_by_direction_mₑ": {"at 8° from the normal to the ab plane": "over 50", "across that direction": "over 50"}, "hole_density_of_states_mass_mₑ": 24, "effective_density_of_valence_states_at_300_K_per_cm3": 3e+21, "distance_to_the_next_valence_band_of_its_spin_eV": 0.02}, "ground_state": {"method": "r²SCAN+rVV10", "program": "dft", "energy_above_hull_meV_per_atom": 17, "magnetic_order": "antiferromagnetic"}, "notes_on_the_results": {"notes": ["Electrons: 60 mₑ along b, 69 at 2° from a and 230 at 2° from the normal to the ab plane, with a harmonic mean of 85. Their density-of-states mass, with all bands and valleys, is 12.8 mₑ. At the edge's own wavevector, the next band of its spin lies 0.19 eV higher. Among the states within 0.1 eV of the edge, that vertical distance falls to about 0.11 eV.", "Holes: 7600 mₑ at 8° from the normal to the ab plane and 2300 across that direction, with a harmonic mean of 3000. Their density-of-states mass, with all bands and valleys, is 24.1 mₑ. At the edge's own wavevector, the next band of its spin lies 0.03 eV lower. Among the states within 0.1 eV of the edge, that vertical distance falls to about 0.02 eV.", "HSE06 puts a band edge in another valley, so the masses may differ from these.", "The gap of these bands, 0.33 eV, is well under HSE06's, 2.63, so their edges may be other states than the real ones, or have other shapes.", "The conduction band may be cerium's 4f, which r²SCAN misplaces.", "The magnetic cell is twice as large as the crystal's primitive cell. That folds the bands, so the next band can be the same one, brought from another wavevector.", "The remaining notes are on the crystal's structure and ground state.", "In its magnetic order, a distortion strains the crystal by up to 0.3%, which is averaged out in the structure that is given.", "The ground state's band edges weren't searched for again with spin–orbit coupling, so its gap with that may be too wide."], "on_the_method": {"known_error": "We have no test on magnets or on bands as narrow as its electrons' and holes', whose masses depend strongly on the functional, and whose real carriers often hop as small polarons."}}, "run_times": {"this_property": ["r²SCAN+rVV10 single point with band energies, 4 runs (22 atoms, 60 k-points, spin-polarised): from 68 s (bands at 40 k-points) to 9.4 min (bands at 320 k-points) on 16 vCPUs, summing to 15 min.", "BoltzTraP2, band interpolation and Boltzmann transport (22 atoms, 10 bands, 38 irreducible k-points): 3 s on 4 vCPUs (AMD EPYC).", "Together these used 4.0 vCPU-hours."]}}